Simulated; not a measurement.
{"formula": "Bi2MgS4", "space_group": "Fd-3m", "property": "electric field gradients and quadrupole couplings", "method": {"name": "r²SCAN+rVV10", "program": "dft", "known_error": "In our tests on 74 crystals, 83 quadrupole couplings of various elements lay typically 10% from the measured ones, and within 25% four times in five, though small ones can be far off."}, "notes": ["The gradients are for atoms at rest. Vzz is the tensor's principal value of largest size. A coupling is the size of eQVzz/h, for the isotope's tabulated quadrupole moment Q (Stone, IAEA, INDC(NDS)-0833, 2021, and for Bi arXiv:2503.19488). The gradients are calculated with harder PAW data than usual, which can change the gradients at elements other than Bi by about a tenth.", "Spin–orbit coupling is left out, which can move the gradients at and beside Bi. In our tests it moved some heavy elements' by next to nothing, and Bi's in Bi₂Se₃ by over half.", "The remaining notes are on the crystal's structure and ground state.", "Without spin–orbit coupling, the gap in r²SCAN+rVV10 of a compound of Pb, Bi or Po can be far wider than the real one, as it is in PbTe and Bi₂Te₃.", "With spin–orbit coupling a gap in r²SCAN+rVV10 is usually too narrow, so it needn't be nearer the real one than the gap without."], "caution": "The crystal's structure or ground state is in some doubt; see the notes after the results.", "values": {"sites": {"Bi": {"Vzz_1e21_V_per_m2": -2.28, "asymmetry": 0.0, "Vzz_axis": "along ⟨111⟩", "isotope": "209Bi", "quadrupole_coupling_size_MHz": 23.3, "highest_NQR_line_MHz": 3.88}, "Mg": {"Vzz_1e21_V_per_m2": 0.0}, "S": {"Vzz_1e21_V_per_m2": 2.12, "asymmetry": 0.0, "isotope": "33S", "quadrupole_coupling_size_MHz": 3.55, "highest_NQR_line_MHz": 1.78}}}, "structure": {"origin_choice": 2, "cell": {"a": 11.312}, "sites": [["Bi", "16c", 0, 0, 0], ["Mg", "8b", 0.375, 0.375, 0.375], ["S", "32e", 0.2484, 0.2484, 0.2484]], "relaxed_in": "r²SCAN+rVV10", "starting_structure": "a calculated one, made by putting other elements into a structure from the Materials Project or the Crystallography Open Database and relaxing it with the learned potential PET-OMat"}, "ground_state": {"method": "r²SCAN+rVV10", "program": "dft", "energy_above_hull_meV_per_atom": 63, "magnetic_order": "none"}, "notes_on_the_results": {"notes": ["Among the atoms of Bi, Vzz lies along 4 different directions.", "By Löwdin's projections, Bi's p orbital along the axis of Vzz holds 0.71 electrons, and the two across it 0.70 each on average. These counts move charge from anions to cations, so they compare only between sites with like neighbours, and to about 0.03 electron. In our tests an imbalance of under 0.2 electron followed the gradient poorly.", "The remaining notes are on the crystal's structure and ground state.", "Another structure of this formula, one from OQMD in space group C2/m, lies 63 meV per atom below the crystal."]}, "run_times": {"this_property": ["r²SCAN+rVV10 single point with electric field gradients (14 atoms, 5×5×5 k-mesh, 800 eV cutoff): 34 s on 4 vCPUs (AMD EPYC).", "r²SCAN+rVV10 single point (14 atoms, 5×5×5 k-mesh): 18 s on 4 vCPUs (AMD EPYC).", "Together these used 3.5 vCPU-minutes."]}}